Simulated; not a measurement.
{"formula": "Ba2MgBiAs", "space_group": "Cmc2_1", "property": "refractive index and optical absorption", "method": {"name": "r²SCAN+rVV10 by independent particles, moved to HSE06's gap, without excitons, local fields, phonons or spin–orbit coupling", "program": "dft", "known_error": "In our tests on 54 crystals with direct gaps over 1.2 eV, it missed the refractive index measured below the gap by 3% on average, while Abbe numbers were about a quarter too high, and absorption near the edge was often only half the measured."}, "notes": ["If p, d or f levels of Bi form a band edge, spin–orbit coupling mixes them, which can brighten a weak or forbidden transition, though not one that parity forbids, and can shrink the spread between polarisations.", "The onsets share the error of HSE06's gap. In our tests on 56 compounds of Tl, Pb or Bi, HSE06 without spin–orbit coupling missed the measured gap by 0.5 eV on average, and was usually too wide.", "The remaining notes are on the crystal's structure and ground state.", "The ground state's two gaps alone don't show whether spin–orbit coupling has inverted the bands.", "Without spin–orbit coupling, the gap in r²SCAN+rVV10 of a compound of Pb, Bi or Po can be far wider than the real one, as it is in PbTe and Bi₂Te₃.", "With spin–orbit coupling a gap in r²SCAN+rVV10 is usually too narrow, unless the bands are inverted, so it needn't be nearer the real one than the gap without."], "caution": "Some of these results are doubtful; see the notes after them.", "structure": {"cell": {"a": 4.736, "b": 17.723, "c": 8.577}, "sites": [["Ba", "4a", 0, 0.041, 0], ["Ba", "4a", 0, 0.2171, 0.3622], ["Mg", "4a", 0, 0.404, 0.153], ["Bi", "4a", 0, 0.4322, 0.7996], ["As", "4a", 0, 0.1644, 0.726]], "relaxed_in": "r²SCAN+rVV10", "starting_structure": "a calculated one from the Open Quantum Materials Database"}, "values": {"refractive_index_at_long_wavelengths": 3.09, "electronic_permittivity": 9.53, "refractive_index_at_589_nm": 3.9, "refractive_index_at_589_nm_by_polarisation": {"along a": 3.48, "along b": 4.02, "along c": 4.18}, "birefringence_at_long_wavelengths": 0.067, "birefringence_at_589_nm": 0.702, "abbe_number": null, "onset_of_direct_absorption_at_1_per_μm_eV": 1.05, "onset_above_band_gap_eV": 0.27, "onset_of_direct_absorption_at_10_per_μm_eV": 2.01, "direct_absorption_at_589_nm_per_μm": 14, "efficiency_of_an_ideal_solar_cell_0.5_μm_thick_by_direct_absorption_percent": 20.7}, "ground_state": {"method": "r²SCAN+rVV10", "program": "dft", "energy_above_hull_meV_per_atom": 23, "magnetic_order": "none"}, "notes_on_the_results": {"notes": ["Every transition is moved up by 0.16 eV, which makes the least direct gap 0.78 eV, as in HSE06. That is also its band gap.", "The transition across r²SCAN+rVV10's least direct gap, at Γ, is weak: its Kane energy 2|p|²/m is 0.54 eV, as a mean over polarisations (1.6 along a, 0.00 along b and 0.00 along c). The first transition at that point whose mean Kane energy is 1 eV or more lies 0.45 eV higher.", "Some polarisation reaches 1 per μm at 1.02 eV, and at 1.24 eV all of them do, a spread of 0.22 eV. By axis, it is first reached at 1.02 eV along a, 1.24 eV along b and 1.23 eV along c.", "Up to 8 eV, the mean ε₂, smoothed, has a peak of 13 at 3.5 eV.", "Light of 589 nm lies above the direct gap, so the index there is the real part of a complex one, which we haven't tested and which can change fast with the wavelength. The mean index rises by 0.0989 from 656 to 486 nm, for an Abbe number of 29.4, which doesn't count, since the crystal absorbs at or near those wavelengths.", "Sunlight (AM1.5G) offers 55.6 mA/cm² above the band gap of 0.78 eV, of which a film 500 nm thick on a mirror, with no reflection at its front, absorbs 45.3. With only the radiative loss of a perfect absorber with that gap, a film's efficiency would be 20.7%.", "Spin–orbit coupling, which is left out, narrows the least direct gap by 0.23 eV, and may move the onsets by as much. A solar cell's efficiency could be far from this one.", "Spin–orbit coupling may invert these bands, which would make this spectrum's edge false."]}, "run_times": {"this_property": ["HSE06 single point with band energies (10 atoms, 48 k-points, bands at 3 k-points): 38 s on 16 vCPUs (AMD EPYC).", "r²SCAN+rVV10 single point with independent-particle optics, 2 runs (10 atoms, 80 k-points): 76 s (1 k-point for the optics, 38 empty bands) and 16 min (82 empty bands) on 4 vCPUs (AMD EPYC).", "Together these used 80 vCPU-minutes."]}}